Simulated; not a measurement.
{"film": "amorphous In–Zn oxide (In:Zn = 5:1)", "defect": "one added H", "method": "Plane-wave PAW DFT in VASP 6.6.1, with the potentials In_d, Ga_d_GW, Zn, O and H, at 450 eV, in a periodic amorphous cell of about 72 metal atoms, made self-consistent at the one k-point (¼, ¼, ¼). Each run begins with a rough one in PBEsol, which in a charged cell gives a BRMIX warning, as it starts from neutral atoms. Every run is a single point at a structure that r²SCAN relaxed in our DFT code, in a cell that a learned potential had quenched. A defect's structure is a minimum from a search about one site. It needn't be the lowest there, nor its charge the stable one. The cell has one defect for about 100 O, and a uniform background cancels any charge. Its O are matched to the perfect film's by the least movement, which also names any vacant site, and a distance from the defect is from the nearest of that site and its H. r²SCAN and LAK are meta-GGAs, and HSE06 is a screened hybrid. A quadrupole coupling, as NMR sees it, is C_Q = eQV_zz/h, where V_zz is the largest principal value in size of the electric field gradient at the nucleus, with the atoms at rest and no spin. η is that tensor's asymmetry, from 0 to 1, and near 1 the sign of C_Q means little. Q is 2.85783 for ²H, −25.58 for ¹⁷O, 772 for ¹¹⁵In, 107 for ⁷¹Ga and 122 for ⁶⁷Zn, in mb (Pyykkö, Mol. Phys. 116, 1328, 2018), the last good to 8%. The cores are frozen, so their polarisation is left out. The atoms described are any H, any hydroxyl's O, the nearest metal to any H on metal and, where electrons are trapped, the nearby metal or pair of metals whose spheres gain most s electrons in r²SCAN. Beside an H, those must also match the metals that hold the electrons in our DFT code. If that leaves no O or no metal, the most changed one is added, which is that within 4 Å whose 1s level the defect moves most, up or down. In, Ga and Zn count as bonded to O within 2.65, 2.35 and 2.5 Å, and to H within 2.45, 2.2 and 2.25, and H to O within 1.3.", "film's_making": "The film is modelled by 7 cubic, periodic and stoichiometric cells of 174 atoms, with no surface and no hydrogen of their own. A learned potential cooled each from a melt, at 30 K/ps from 1,900 to 700 K, at no pressure. Most compositions were cooled more slowly, but those like this one then tend to crystallise. 1 more of this film's cells was dropped for beginning to crystallise. r²SCAN relaxed the cells to zero pressure, though a cube keeps a shear stress of about 1 GPa, and aged them: it put a vacancy (neutral, and +2) or a proton at each O, or a hydride beside each metal atom, relaxed, undid that and relaxed again, and kept any form that was over 0.04 eV lower with no O–O or metal–metal bond. A wider search can still find lower ones. A sputtered or ALD film isn't made so, and its structure may differ.", "known_errors": "Against PySCF's r²SCAN with all electrons in 11 small molecules, the gradients at In, Ga and Zn were on average 10 to 12% too small with the usual potentials, and 2 to 4% with semicore ones, which free the next s and p shells. With either they were about 4% too small at O, and 3% too large at H. In four cells of amorphous InGaZnO₄, semicore potentials raised In's by 10%, Ga's by 9% and Zn's by 4%. No value here is corrected for that. In five defects' cells with the usual potentials, a cutoff of 600 eV or four k-points moved an element's in r²SCAN by under 1% on average. No larger cell was tried, and no second code has repeated a film.", "lab_check": "Against seven measured couplings of Zn, Ga and O in crystalline oxides and hydroxides, r²SCAN's median miss was 20%, which misses our bar of 15%, LAK's 20% and HSE06's 18%. r²SCAN's were 20 to 26% too small at three Ga, 43% at the one Zn, and up to 17% too large at three O. With semicore potentials, which we tried afterwards, its median miss was 18%. We found none at In or H, or in a film.", "series": "Quadrupole couplings: added H atoms in amorphous In–Zn oxide (In:Zn = 5:1)", "cell": {"name": "cell 1, site 151", "atoms_with_no_defect": "In60 Zn12 O102", "side_Å": 13.3, "film's_density_g/cm³": 6.63}, "charge": "+1", "hydrogen_is": "a hydroxyl", "atoms_within_4_Å_of_the_defect_or_described_below,_by_their_numbers_in_this_cell,_xyz_in_Å": "H 174: 0.00 0.00 0.00; O 91: -0.41 -0.78 -0.44; O 168: 1.52 0.21 1.05; In 47: 1.03 -1.99 0.85; Zn 63: -2.26 -0.98 0.44; In 49: -0.38 -0.13 -2.58; O 129: -2.61 0.73 -0.35; O 149: 0.27 2.86 0.12; Zn 65: 0.92 2.02 1.85; O 151: 1.96 0.36 -2.18; In 17: -1.80 2.58 -0.64; O 123: -0.64 2.03 -2.43; In 57: 3.23 0.30 -0.24; O 86: 2.75 -1.84 -0.37; O 141: -0.27 -3.46 0.32; In 28: 1.31 2.75 -1.76; O 120: 0.76 -1.87 2.91; O 138: -2.60 -0.91 2.34; O 130: 0.28 -2.21 -2.91; O 112: 0.47 1.00 3.54; In 36: 2.21 -0.32 3.03; Zn 68: 2.22 -1.64 -2.58; Zn 61: -1.39 0.40 3.51", "about_this_form": ["A wider search in r²SCAN has since found a lower form at this site and charge."], "nuclei": [{"nucleus": "²H of atom 174", "is": "a hydroxyl's H", "neighbours_(and_how_many_O_each_metal_has)": "nearest O at 0.982 and 1.85 Å; its O has Zn at 2.06 Å (4 O), In at 2.23 Å (6 O), In at 2.28 Å (5 O)", "C_Q_MHz": {"r²SCAN": 0.247, "LAK": 0.246, "HSE06": 0.249}, "η": {"r²SCAN": 0.06, "LAK": 0.06, "HSE06": 0.06}}, {"nucleus": "¹⁷O of atom 91", "is": "a hydroxyl's O", "neighbours_(and_how_many_O_each_metal_has)": "Zn at 2.06 Å (4 O), In at 2.23 Å (6 O), In at 2.28 Å (5 O); H at 0.982 Å", "from_the_defect_Å": 0.98, "in_the_perfect_film": "Zn at 1.95 Å (4 O), In at 2.14 Å (6 O), In at 2.15 Å (5 O), In at 2.47 Å (6 O)", "moved_from_there_Å": 0.63, "in_the_perfect_film_in_r²SCAN": {"C_Q_MHz": -3.14, "η": 0.68}, "C_Q_MHz": {"r²SCAN": -4.91, "LAK": -5.26, "HSE06": -4.88}, "η": {"r²SCAN": 0.83, "LAK": 0.76, "HSE06": 0.87}}, {"nucleus": "¹¹⁵In of atom 47", "is": "the most changed metal within 4 Å", "neighbours": "O at 2.03, 2.09, 2.11, 2.26 and 2.28 Å; nearest metal In at 2.99 Å", "from_the_defect_Å": 2.39, "in_the_perfect_film": "O at 2.04, 2.15, 2.15, 2.15 and 2.18 Å; nearest metal In at 3.00 Å", "moved_from_there_Å": 0.26, "in_the_perfect_film_in_r²SCAN": {"C_Q_MHz": -232, "η": 0.83}, "C_Q_MHz": {"r²SCAN": 313, "LAK": 311, "HSE06": 333}, "η": {"r²SCAN": 0.29, "LAK": 0.29, "HSE06": 0.28}}], "other_atoms_within_4_Å": {"columns": "the atom (and its neighbours), its distance from the defect in Å, C_Q in MHz in the perfect film in r²SCAN, the same here in r²SCAN, LAK and HSE06, and η here in r²SCAN", "rows": ["O 168 (In3Zn) 1.85 1.90 1.64 1.55 1.68 0.70", "Zn 63 (4 O) 2.50 19.9 17.4 17.7 17.7 0.95", "In 49 (6 O) 2.61 -194 115 113 121 0.81", "O 129 (In2Zn) 2.73 4.62 -4.65 -4.31 -4.85 0.95", "O 149 (In3Zn) 2.88 1.51 1.48 1.48 1.52 0.40", "Zn 65 (5 O) 2.89 17.8 16.4 16.8 16.3 0.22", "O 151 (In4Zn) 2.96 1.38 1.12 1.14 1.06 0.49", "In 17 (6 O) 3.21 -307 -316 -314 -335 0.62", "O 123 (In4) 3.23 1.25 1.28 1.11 1.35 0.49", "In 57 (6 O) 3.26 -164 -182 -180 -193 0.17", "O 86 (In3Zn) 3.33 2.06 -3.03 -2.94 -3.14 0.78", "O 141 (In3) 3.49 4.89 4.48 4.06 4.77 0.08", "In 28 (6 O) 3.52 273 263 261 274 0.22", "O 120 (In3) 3.55 5.87 5.80 5.38 6.11 0.82", "O 138 (In2Zn2) 3.62 1.30 1.22 1.29 1.25 0.57", "O 130 (In3Zn) 3.67 2.91 2.69 2.51 2.83 0.39", "O 112 (In2Zn2) 3.70 3.27 3.18 3.04 3.26 0.63", "In 36 (6 O) 3.76 -217 -213 -212 -225 0.72", "Zn 68 (5 O) 3.78 -18.5 -17.7 -18.1 -18.3 0.14", "Zn 61 (4 O) 3.80 20.0 20.9 21.4 21.1 0.70"]}, "run_times": ["r²SCAN ground state, with core levels and field gradients, in VASP, 2 runs (174 to 175 atoms): 567 to 740 s each on 16 vCPUs (AMD EPYC).", "LAK ground state, with core levels and field gradients, in VASP (175 atoms): 627 s on 16 vCPUs (Intel Xeon).", "HSE06 ground state, with core levels and field gradients, in VASP (175 atoms): 3,142 s on 16 vCPUs (AMD EPYC)."]}